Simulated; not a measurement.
{"series": "cyclo[C(CCH)CCHCHCH]*, on the clean faces of conductors", "what_changes": "the face", "about": "These values are gathered from the members' own records, and the series may have further members that aren't given here. A pair of members is compared in the methods that have both. The methods disagree on it if two put it in opposite orders, each by more than any stated margin, and it's otherwise too close to tell if one is within that margin. Signs are counted likewise. A percentage is null where the mean size is within the margin. Agreement between methods doesn't show that they're right.", "quantities": [{"quantity": "the energy of 7 CH4(g) → cyclo[C(CCH)CCHCHCH]* + 12 H2(g), in eV", "methods_and_checks": ["Plane-wave PAW DFT. rev-vdW-DF2 made the structures and vibrations, from starts that learned potentials proposed, and r²SCAN+rVV10, optB88-vdW and RPBE are single points on those structures. optB88-vdW is close kin to rev-vdW-DF2, so their agreement shows little, and RPBE has no dispersion, so it binds large fragments too weakly. A star marks what is adsorbed. Each fragment is alone in its cell on a clean face, where a film that grows is crowded and rough. Energies are electronic, with no zero-point energy unless they say so. Against 9 binding energies of H, O and small molecules on Ru, Rh and Ir, derived from measurements, the mean absolute error was 0.33 eV (29% of the mean size) in rev-vdW-DF2, 0.49 (43%) in r²SCAN+rVV10, 0.33 (29%) in optB88-vdW and 0.29 (25%) in RPBE. In rev-vdW-DF2, all of them were too strong. RPBE's error is mostly that of NH₃ and two alkanes, which it binds too weakly or not at all. In rev-vdW-DF2, 7 differences between them of over 0.2 eV (0.61 on average) were 25% off, and 100% had the right sign. So rev-vdW-DF2 missed our pass mark (0.2 eV and 25%, with differences under 50% off and 85% right in sign). Trends between faces are barely tested. No measured case had a halogen, a precursor or a large ligand, or was on Mo or a compound."], "members": [{"member": "CoAl(110)", "rev-vdW-DF2": 7.72, "r²SCAN+rVV10": 8.56, "optB88-vdW": 7.84, "RPBE": 9.91}, {"member": "Ir(211)", "rev-vdW-DF2": 6.28, "r²SCAN+rVV10": 6.83, "optB88-vdW": 6.65, "RPBE": 9.12}, {"member": "IrAl(110)", "rev-vdW-DF2": 8.24, "r²SCAN+rVV10": 9.13, "optB88-vdW": 8.37, "RPBE": 10.29}, {"member": "NiAl(110)", "rev-vdW-DF2": 9.06, "r²SCAN+rVV10": 9.96, "optB88-vdW": 9.05, "RPBE": 11.13}, {"member": "NiSi(111)", "rev-vdW-DF2": 7.76, "r²SCAN+rVV10": 8.64, "optB88-vdW": 7.72, "RPBE": 9.71}, {"member": "Rh(211)", "rev-vdW-DF2": 6.43, "r²SCAN+rVV10": 7.05, "optB88-vdW": 6.7, "RPBE": 9.31}], "agreement": {"margin": 0.05, "all methods but RPBE": {"on_each_member's_sign": {"agree": 6, "disagree": 0}, "on_each_pair's_order": {"agree": 13, "disagree": 1, "too_close_to_tell": 1}}, "all methods": {"on_each_member's_sign": {"agree": 6, "disagree": 0}, "on_each_pair's_order": {"agree": 13, "disagree": 1, "too_close_to_tell": 1}}, "r²SCAN+rVV10 against rev-vdW-DF2": {"on_each_member's_sign": {"agree": 6, "disagree": 0}, "on_each_pair's_order": {"agree": 14, "disagree": 0, "too_close_to_tell": 1}, "mean_difference": 0.78, "mean_absolute_difference_as_percent_of_the_mean_size": 10.3, "mean_absolute_difference_in_changes_between_members_as_percent_of_their_mean_size": 13.4}, "optB88-vdW against rev-vdW-DF2": {"on_each_member's_sign": {"agree": 6, "disagree": 0}, "on_each_pair's_order": {"agree": 13, "disagree": 0, "too_close_to_tell": 2}, "mean_difference": 0.14, "mean_absolute_difference_as_percent_of_the_mean_size": 2.1, "mean_absolute_difference_in_changes_between_members_as_percent_of_their_mean_size": 15.0}, "RPBE against rev-vdW-DF2": {"on_each_member's_sign": {"agree": 6, "disagree": 0}, "on_each_pair's_order": {"agree": 14, "disagree": 0, "too_close_to_tell": 1}, "mean_difference": 2.33, "mean_absolute_difference_as_percent_of_the_mean_size": 30.7, "mean_absolute_difference_in_changes_between_members_as_percent_of_their_mean_size": 36.9}}}]}